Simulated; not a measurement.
{"material": "amorphous SiO₂/largely crystalline HfO₂ with an oxide layer of 75% Ca and 25% P", "family": "dipole layers between amorphous silica and largely crystalline hafnia", "design": {"dopant": "P", "codopant": "Ca", "share": 75}, "added_cations_1e14_per_cm2": {"Ca": 5.44, "P": 1.81}, "method": "Learned potentials made this structure. NEP89 quenched the two films, and PET-MAD relaxed them, and then, with every mass set to 25 u, melted the middle of the stack at 5000 K, held it at 3200 K for 4.5 ps, cooled it to 1400 K in 9 ps and then to 100 K, and relaxed it. r²SCAN at 500 eV (PAW, Γ point, dipole correction) then relaxed it for up to 12 steps, towards 0.12 eV/Å. Atoms tagged 0 stayed where the potentials put them, and those tagged 2 moved as one body. The undoped stacks' and crystalline oxides' values were calculated beforehand in the DFT code, with the same PAW files. A threshold shift is the vacuum step of a blank, which is the same stack with a layer of HfO₂, less this stack's. In trials with P alone, no chain of bonds joined the silica to the hafnia in 3 of 16 cells. The shift of such a cell is that of two separate faces with the oxide between them, and not of a bonded gate stack.", "check_against_measurements": "This method missed its check: for six elements, differences between mean shifts were 0.32 V off, where 0.25 was allowed and predicting no change gives 0.44. That supports a large change's direction, and not its size. The other quantities are unchecked. No measured shift was compared for Ca. No measured shift was compared for P.", "limits": "There is no silicon channel, gate metal or fixed charge, and the layer was put at the interface by hand. The potentials have no explicit long-range electrostatics. PET-MAD's energies favour large dipoles more than r²SCAN's do, so it probably exaggerates differences between layers. The slab's free faces can set its gap. The melt's height is fixed by an assumed volume for each oxide, which the added thickness mostly repeats.", "note": "This is one small glass. Its step scatters from glass to glass by 0.6 to 1.2 V, depending on the layer, so only the mean of many is a prediction. A state's shares are as the DFT code divides it among the atoms, and another division would give other shares.", "zero_of_the_shifts": "The blank only adds HfO₂ to HfO₂, which should shift nothing, yet its vacuum step lies 0.26 ± 0.05 V from that of the stack with no layer, for an unknown cause. So the zero of these shifts is unsure by about that much, and those from the blank were mostly more negative than the measured ones.", "threshold_shift_of_all_cells_V": {"mean": -0.69, "standard_error": 0.088, "cells": 128, "mean_from_the_stack_with_no_layer": -0.425}, "r2SCAN": {"vacuum_step_hafnia_less_silica_eV": -2.361, "slab_gap_eV": 3.745, "highest_filled_state_shares": {"O": 0.96, "Si": 0.04, "Hf": 0.0, "Ca": 0.0, "P": 0.0}, "lowest_empty_state_shares": {"O": 0.4, "Si": 0.0, "Hf": 0.6, "Ca": 0.0, "P": 0.0}, "threshold_shift_V": 1.593, "largest_force_left_eV_per_angstrom": 0.11, "dopants": {"Ca": {"effective_coordination_number": 5.3, "oxygen_bond_angstrom": 2.373, "share_of_its_oxygens_on_Si": 0.61, "share_of_its_oxygens_on_Hf": 0.5}, "P": {"effective_coordination_number": 3.95, "oxygen_bond_angstrom": 1.543, "share_of_its_oxygens_on_Si": 0.12, "share_of_its_oxygens_on_Hf": 0.75}}, "Si_O_Si_bridges": 43, "oxygens_on_one_Si": 11, "O_O_bonds": 0}, "structure_from_the_learned_potentials": {"cell_angstrom": [10.5, 10.5, 29.0], "elements": "O Si Si O O Si Si O O Si O O O O O O Si Si O O O O O Si O O O O O Si O O Si Si Si O O O O O Si O Si O O Si O Si O O O O O O Si Si Si O Si O Si O O O O O Si Si Si O O O O O Hf O O O O O Hf O Hf O Hf O O O O Hf O O O O O Hf O Hf Hf O Hf O O Hf Hf O O O O Hf O O Hf O O Hf Hf O Hf Hf O Hf Hf O O O Hf O O O O Hf O Hf O O Hf Hf O O O O O O O O Ca Ca O O O O O Ca Ca P Ca O O O O Ca P", "tags": "1000100101101101111100110000111110100111001011001001100111001011001001112222122121212212112222211222212112121122122112121111112121122112221111111111111111111111111", "positions_angstrom": [[6.728, 1.867, 10.523], [0.858, 0.258, 6.581], [0.683, 7.931, 6.233], [0.767, 7.976, 7.863], [6.576, 9.134, 15.071], [5.648, 7.048, 6.488], [1.409, 3.101, 6.646], [2.976, 4.886, 13.04], [6.904, 7.275, 5.435], [3.123, 1.366, 11.832], [9.25, 1.51, 10.43], [8.52, 2.298, 8.108], [4.615, 1.886, 12.319], [5.871, 10.278, 11.939], [2.857, 6.079, 7.953], [3.047, 10.24, 12.019], [1.777, 4.942, 11.931], [6.202, 1.439, 12.0], [1.642, 8.35, 13.034], [1.778, 8.821, 10.259], [10.346, 3.455, 6.388], [1.143, 9.414, 5.699], [2.093, 2.022, 12.86], [9.559, 10.464, 10.706], [4.306, 6.373, 5.832], [8.108, 4.556, 6.887], [7.948, 8.412, 7.52], [8.141, 2.042, 5.635], [8.324, 9.745, 11.445], [7.954, 2.669, 9.698], [8.923, 6.221, 11.766], [2.121, 6.027, 10.728], [5.544, 6.632, 11.284], [8.178, 8.204, 5.899], [6.835, 9.372, 11.0], [1.36, 10.481, 8.104], [1.685, 6.778, 5.705], [2.88, 1.682, 10.254], [6.409, 9.62, 9.481], [0.357, 10.425, 11.734], [8.206, 0.493, 6.189], [6.148, 6.028, 7.636], [9.422, 5.7, 13.2], [6.993, 0.261, 7.284], [0.375, 4.954, 12.856], [1.648, 9.352, 11.819], [1.627, 2.932, 8.233], [8.802, 3.104, 6.712], [9.899, 9.529, 9.452], [5.395, 8.51, 7.217], [6.852, 3.969, 9.138], [8.684, 3.802, 10.755], [4.546, 6.604, 10.009], [9.749, 0.4, 6.703], [2.838, 5.842, 6.359], [2.325, 3.089, 9.682], [8.04, 5.311, 10.743], [6.506, 5.343, 11.355], [6.639, 9.308, 7.952], [1.596, 1.596, 6.013], [0.458, 0.881, 15.8], [2.412, 4.269, 6.073], [6.6, 7.833, 11.239], [7.199, 1.696, 13.192], [9.667, 7.594, 5.71], [8.064, 9.692, 5.194], [3.238, 5.782, 9.521], [0.899, 9.18, 8.954], [7.376, 5.182, 8.204], [8.242, 6.043, 9.286], [10.03, 1.254, 14.555], [3.521, 4.176, 9.552], [4.609, 6.627, 21.995], [4.279, 8.376, 23.806], [3.13, 10.126, 23.38], [7.088, 4.877, 23.759], [9.657, 4.082, 18.063], [9.532, 8.379, 23.803], [7.13, 10.13, 21.8], [4.205, 10.479, 15.697], [0.466, 1.377, 22.273], [0.788, 5.117, 19.975], [5.723, 4.876, 22.281], [0.841, 7.694, 19.28], [3.133, 3.126, 23.377], [1.835, 4.882, 23.756], [3.405, 1.884, 19.408], [7.136, 6.621, 21.798], [0.429, 1.995, 19.98], [0.157, 9.349, 18.135], [4.606, 3.127, 21.986], [4.605, 10.129, 21.995], [9.858, 6.63, 21.99], [1.834, 1.377, 23.746], [9.531, 4.882, 23.806], [3.478, 10.192, 19.945], [3.489, 8.266, 20.216], [8.386, 6.627, 23.383], [5.721, 1.379, 22.284], [9.529, 1.372, 23.801], [8.385, 3.128, 23.388], [6.961, 9.953, 17.539], [1.881, 3.131, 21.793], [7.183, 10.254, 19.434], [5.551, 2.782, 19.163], [7.136, 3.127, 21.801], [10.008, 1.155, 17.152], [9.857, 3.131, 21.997], [5.561, 0.996, 20.196], [3.418, 0.99, 17.199], [9.851, 10.127, 21.985], [7.09, 8.376, 23.751], [2.055, 3.357, 19.72], [1.881, 10.124, 21.792], [1.885, 6.626, 21.793], [9.44, 2.274, 18.676], [10.19, 6.018, 18.391], [4.275, 1.381, 23.805], [6.622, 6.623, 19.391], [3.133, 6.626, 23.381], [3.352, 4.773, 20.192], [5.399, 8.923, 16.64], [2.566, 6.579, 19.842], [4.754, 6.968, 12.66], [1.912, 1.644, 15.958], [0.704, 9.768, 16.104], [0.472, 4.881, 22.278], [4.426, 9.976, 18.231], [1.838, 8.379, 23.75], [8.287, 4.513, 13.656], [1.928, 10.328, 18.596], [8.384, 10.126, 23.382], [7.087, 1.381, 23.76], [4.537, 5.902, 14.318], [9.182, 10.128, 19.249], [4.278, 4.872, 23.8], [0.47, 8.38, 22.275], [5.719, 8.378, 22.281], [8.501, 6.443, 19.21], [4.869, 2.382, 17.361], [5.973, 4.712, 19.82], [7.469, 1.974, 18.954], [9.85, 7.72, 17.171], [3.355, 4.849, 15.738], [4.224, 7.575, 15.298], [7.372, 3.33, 15.656], [10.242, 2.353, 12.501], [7.71, 1.006, 15.212], [1.146, 5.804, 16.611], [6.256, 8.495, 20.122], [3.21, 6.212, 17.883], [1.383, 3.652, 10.925], [9.544, 6.782, 14.343], [0.943, 7.725, 15.072], [4.556, 9.214, 13.643], [7.004, 4.329, 14.609], [7.989, 7.488, 15.835], [5.626, 4.028, 13.926], [6.619, 5.793, 15.059], [6.196, 7.245, 17.563], [2.258, 3.862, 17.73], [3.463, 2.872, 14.342], [2.505, 5.184, 16.984]]}, "structure_after_r2SCAN": {"cell_angstrom": [10.5, 10.5, 29.0], "elements": "O Si Si O O Si Si O O Si O O O O O O Si Si O O O O O Si O O O O O Si O O Si Si Si O O O O O Si O Si O O Si O Si O O O O O O Si Si Si O Si O Si O O O O O Si Si Si O O O O O Hf O O O O O Hf O Hf O Hf O O O O Hf O O O O O Hf O Hf Hf O Hf O O Hf Hf O O O O Hf O O Hf O O Hf Hf O Hf Hf O Hf Hf O O O Hf O O O O Hf O Hf O O Hf Hf O O O O O O O O Ca Ca O O O O O Ca Ca P Ca O O O O Ca P", "tags": "1000100101101101111100110000111110100111001011001001100111001011001001112222122121212212112222211222212112121122122112121111112121122112221111111111111111111111111", "positions_angstrom": [[6.72, 1.856, 10.466], [0.858, 0.258, 6.581], [0.683, 7.931, 6.233], [0.767, 7.976, 7.863], [6.543, 9.282, 14.876], [5.648, 7.048, 6.488], [1.409, 3.101, 6.646], [3.002, 4.924, 12.927], [6.904, 7.275, 5.435], [3.106, 1.403, 11.776], [9.243, 1.51, 10.404], [8.52, 2.298, 8.108], [4.598, 1.924, 12.25], [5.875, 10.314, 11.899], [2.857, 6.079, 7.953], [3.042, 10.282, 11.964], [1.774, 4.998, 11.868], [6.18, 1.475, 11.944], [1.685, 8.363, 12.964], [1.814, 8.826, 10.228], [10.346, 3.455, 6.388], [1.143, 9.414, 5.699], [2.082, 2.067, 12.795], [9.565, 10.471, 10.699], [4.306, 6.373, 5.832], [8.108, 4.556, 6.887], [7.948, 8.412, 7.52], [8.141, 2.042, 5.635], [8.34, 9.768, 11.473], [7.954, 2.665, 9.681], [8.926, 6.241, 11.711], [2.106, 6.081, 10.669], [5.559, 6.668, 11.233], [8.178, 8.204, 5.899], [6.861, 9.396, 10.998], [1.36, 10.481, 8.104], [1.685, 6.778, 5.705], [2.871, 1.706, 10.205], [6.431, 9.626, 9.48], [0.378, 10.439, 11.703], [8.206, 0.493, 6.189], [6.148, 6.028, 7.636], [9.427, 5.747, 13.148], [6.993, 0.261, 7.284], [0.382, 5.01, 12.809], [1.664, 9.38, 11.764], [1.627, 2.932, 8.233], [8.802, 3.104, 6.712], [9.9, 9.508, 9.467], [5.395, 8.51, 7.217], [6.852, 3.969, 9.138], [8.677, 3.8, 10.75], [4.564, 6.637, 9.961], [9.749, 0.4, 6.703], [2.838, 5.842, 6.359], [2.334, 3.125, 9.658], [8.035, 5.312, 10.721], [6.501, 5.366, 11.331], [6.639, 9.308, 7.952], [1.596, 1.596, 6.013], [0.448, 1.071, 15.61], [2.412, 4.269, 6.073], [6.634, 7.853, 11.234], [7.146, 1.801, 13.138], [9.667, 7.594, 5.71], [8.064, 9.692, 5.194], [3.249, 5.808, 9.504], [0.899, 9.18, 8.954], [7.376, 5.182, 8.204], [8.252, 6.038, 9.268], [9.98, 1.415, 14.4], [3.539, 4.203, 9.569], [4.604, 6.908, 21.756], [4.274, 8.658, 23.567], [3.125, 10.408, 23.141], [7.082, 5.158, 23.521], [9.662, 4.294, 17.911], [9.527, 8.661, 23.564], [7.125, 10.412, 21.562], [4.163, 10.662, 15.508], [0.461, 1.658, 22.035], [0.772, 5.38, 19.778], [5.718, 5.158, 22.043], [0.795, 7.952, 19.094], [3.128, 3.408, 23.139], [1.83, 5.164, 23.517], [3.366, 2.12, 19.196], [7.131, 6.902, 21.56], [0.4, 2.222, 19.777], [0.122, 9.608, 17.93], [4.601, 3.408, 21.748], [4.6, 10.411, 21.757], [9.852, 6.912, 21.752], [1.829, 1.658, 23.507], [9.526, 5.164, 23.568], [3.469, 10.434, 19.744], [3.495, 8.501, 19.982], [8.381, 6.909, 23.144], [5.716, 1.66, 22.046], [9.524, 1.654, 23.563], [8.379, 3.409, 23.15], [6.963, 10.247, 17.262], [1.876, 3.412, 21.555], [7.128, 10.538, 19.171], [5.501, 3.054, 18.933], [7.131, 3.409, 21.563], [10.034, 1.339, 16.989], [9.852, 3.412, 21.759], [5.537, 1.279, 19.97], [3.387, 1.19, 17.009], [9.846, 10.408, 21.746], [7.085, 8.658, 23.513], [2.012, 3.592, 19.492], [1.876, 10.406, 21.554], [1.88, 6.908, 21.555], [9.403, 2.484, 18.469], [10.16, 6.255, 18.194], [4.27, 1.663, 23.567], [6.596, 6.887, 19.212], [3.128, 6.907, 23.142], [3.333, 5.015, 19.906], [5.371, 9.145, 16.446], [2.539, 6.832, 19.606], [4.733, 7.031, 12.579], [1.888, 1.839, 15.774], [0.709, 9.966, 15.915], [0.467, 5.162, 22.04], [4.457, 10.224, 18.048], [1.832, 8.66, 23.512], [8.295, 4.572, 13.619], [1.932, 10.546, 18.379], [8.379, 10.408, 23.143], [7.082, 1.663, 23.522], [4.552, 6.006, 14.245], [9.127, 10.391, 19.033], [4.272, 5.154, 23.562], [0.465, 8.662, 22.036], [5.714, 8.66, 22.043], [8.46, 6.648, 18.98], [4.812, 2.629, 17.146], [5.955, 4.983, 19.621], [7.423, 2.238, 18.723], [9.822, 7.965, 16.986], [3.26, 5.007, 15.549], [4.258, 7.7, 15.196], [7.359, 3.426, 15.62], [10.242, 2.462, 12.373], [7.682, 1.096, 15.127], [1.006, 5.933, 16.356], [6.242, 8.778, 19.896], [3.026, 6.443, 17.622], [1.364, 3.704, 10.872], [9.519, 6.871, 14.252], [0.879, 7.885, 14.954], [4.504, 9.279, 13.502], [7.003, 4.409, 14.558], [7.942, 7.654, 15.66], [5.628, 4.118, 13.872], [6.626, 5.88, 14.999], [6.189, 7.49, 17.387], [2.152, 4.051, 17.512], [3.487, 2.976, 14.203], [2.373, 5.36, 16.749]]}, "run_times": ["melt and quench of 2 cells with the learned potential PET-MAD, 64 runs (163 atoms): 2,156 to 5,299 s each on 4 vCPUs (AMD EPYC, Intel Xeon).", "r²SCAN relaxation, 128 runs (163 atoms): 114 to 1,486 s each on 16 vCPUs (AMD EPYC, Intel Xeon).", "HSE06 single point, 4 runs (163 atoms): 415 to 686 s each on 16 vCPUs (AMD EPYC, Intel Xeon)."]}